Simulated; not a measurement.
{"formula": "Sr4RhGa3", "space_group": "Pmm2", "property": "optical response and colour of a metal", "method": {"name": "r²SCAN", "program": "dft", "known_error": "In our tests on 21 metals, its reflectance near 633 nm missed the measured one by 4 percentage points in the median, but by 19 to 28 in copper, TiN and AuAl₂, and in an earlier test by 38 in VN."}, "notes": ["The spectrum is that of independent particles, without local fields or spin–orbit coupling. The free electrons' damping isn't calculated, but taken as 0.1 eV. The transitions between bands are smeared by 0.1 eV, and their lifetimes, which would smooth peaks and dips, are left out.", "A reflectance is a flat surface's at normal incidence, and the colour is that of its mirror reflection in daylight. They and ε are means over polarisations. The film is free-standing and has that mean ε, and the sunlight is AM1.5G. The sphere is far smaller than the wavelength, and a value for a range is a mean over photon energy.", "The lowest plasmon is taken as the first energy at which ε₁ rises through zero with an ε₂ under 2, or under 5 if that zero is sharp. The strongest peak of energy loss can lie far higher. Over 8 eV ε₁ often grazes zero, so the plasmon can be many eV wide, and another zero could have counted. Its energy hasn't been tested against measurement."], "structure": {"cell": {"a": 4.377, "b": 4.704, "c": 11.595}, "sites": [["Sr", "1a", 0, 0, 0], ["Sr", "1b", 0, 0.5, 0.4808], ["Sr", "1c", 0.5, 0, 0.7077], ["Sr", "1d", 0.5, 0.5, 0.2061], ["Rh", "1a", 0, 0, 0.2998], ["Ga", "1b", 0, 0.5, 0.7923], ["Ga", "1c", 0.5, 0, 0.3984], ["Ga", "1d", 0.5, 0.5, 0.9102]], "relaxed_in": "r²SCAN", "starting_structure": "a calculated one from the Alexandria database"}, "values": {"unscreened_plasma_energy_of_free_electrons_eV": 2.61, "least_unscreened_plasma_energy_over_polarisations_eV": 2.0, "polarisation_of_plasmon_and_onset": "along a", "lowest_plasmon_eV": 10.32, "interband_onset_eV": null, "reflectance_percent": {"450 nm": 44, "550 nm": 50, "633 nm": 48, "650 nm": 49}, "permittivity_at_633_nm": {"ε1": -1.5, "ε2": 13}, "interband_ε2": {"0.5 eV": 37, "0.75 eV": 34, "1 eV": 29, "1.25 eV": 15, "1.5 eV": 17, "2 eV": 13, "3 eV": 7.7, "5 eV": 3.9}, "plasmonic_quality_−ε1/ε2_at_633_nm": 0.12, "colour_CIELAB": {"L*": 75, "a*": -1, "b*": 5, "C*": 5}, "sunlight_absorbed_by_an_opaque_piece_percent": 47, "daylight_through_a_10_nm_film_percent": 37, "width_of_hyperbolic_range_eV": 0.0, "absorption_of_a_small_sphere_in_water_um2_per_um3": {"400 to 700 nm": 25, "700 to 1350 nm": 7.4}, "mean_interband_ε2_from_800_to_2500_nm": 26}, "ground_state": {"method": "r²SCAN", "program": "dft", "energy_above_hull_meV_per_atom": 43, "magnetic_order": "none"}, "notes_on_the_results": {"notes": ["The free electrons' plasma energy is 2.61 eV (3.1 along a, 2.6 along b and 2.0 along c). The plasmon is given for light polarised along a, where the crystal conducts best. That polarisation's ε₁ first rises through zero at 0.55 eV, but with an ε₂ of 56 that is too damped to count as a plasmon. The lowest zero that is sharp, or has little loss, is the plasmon at 10.32 eV.", "For light polarised along a, the ε₂ of the transitions between bands is already over 1 at 0.3 eV, the lowest energy that is looked at, so no onset is given. A clear window, in which it stays under 1 just above the plasmon, is looked for only where the plasmon lies under 5 eV.", "At 633 nm, by axis, ε is −5.8 + 14i along a, 2.0 + 9.3i along b and −0.78 + 15i along c. Depending on the polarisation, it reflects 58% along a, 37% along b and 50% along c, a contrast of 20 points by the unrounded values.", "The absorption of a small sphere of it in water has no strong, clear peak between 0.5 and 5 eV, but rises to 90 μm² per μm³ by 5 eV. The sphere's plasmon needs ε₁ near −3.5 and a small ε₂.", "From 4.09 eV to 6.12 eV, ε₁ is negative for one polarisation and positive for another, and that is the widest of several such stretches. But to count as hyperbolic it has to be larger in size than ε₂ in both, and no such range is 0.05 eV wide. Within that stretch it comes nearest at 4.28 eV, where ε is −1.5 + 3.1i along a, 1.0 + 4.0i along b and −1.5 + 5.9i along c."]}, "run_times": {"this_property": ["r²SCAN single point with independent-particle optics (8 atoms, 252 k-points, 126-point k-mesh for the optics, 140 bands, k·p interpolation between the k-points): 99 s on 4 vCPUs (AMD EPYC)."]}}